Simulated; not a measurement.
{"series": "Reduction of Ti(IV) with 3 × chloride, at a net charge of q, to Ti(III), with a proton for each electron", "what_changes": "the net charge q, by protons", "about": "These values are gathered from the members' own records, and the series may have further members that aren't given here. A pair of members is compared in the methods that have both. The methods disagree on it if two put it in opposite orders, each by more than any stated margin, and it's otherwise too close to tell if one is within that margin. Signs are counted likewise. A percentage is null where the mean size is within the margin. Agreement between methods doesn't show that they're right.", "quantities": [{"quantity": "standard potential against the hydrogen electrode, in V, with 12 outer waters", "methods_and_checks": ["Single points in def2-TZVPD and SMD water, with any CCSD(T) in a local approximation (DLPNO) and near its basis limit, on B3LYP-D4's structures and vibrations of the lowest forms that a learned potential proposed, at 25 °C. Any CCSD(T) has ωB97M-V's outer waters. All methods share their arrangements, which scatter by about 6 kJ/mol a solute, so small differences between members may be chance. Against 76 potentials that were measured, or follow from measured constants, ωB97M-V's values with 12 outer waters were 0.20 V off on average (34% of their mean size), with a mean error of +0.12. The other methods' average misses were: PBE0-D3(BJ) 0.19, r²SCAN-D4 0.31, CCSD(T) 0.08 (on 12). Between like-charged cases that differ only in the ion or the ligand, the 104 changes were off by 35% of their measured mean size, and 96% of the 83 of 0.2 V or more had the right sign. Within one oxidation state, the 46 changes were off by 14% of their measured mean size, and 100% of the 35 of 0.2 V or more had the right sign. The check of ωB97M-V, whose marks were 0.3 V, 50% and 85%, was passed."], "members": [{"member": "q = 0", "note": "[TiCl₃(OH)(H₂O)₂] + H⁺ + e⁻ ⇌ [TiCl₃(H₂O)₃].", "ωB97M-V": 0.33, "PBE0-D3(BJ)": 0.2, "r²SCAN-D4": -0.37}, {"member": "q = −1", "note": "[TiOCl₃(H₂O)₂]⁻ + H⁺ + e⁻ ⇌ [TiCl₃(OH)(H₂O)₂]⁻.", "ωB97M-V": 0.35, "PBE0-D3(BJ)": 0.14, "r²SCAN-D4": -0.32}, {"member": "q = −2", "note": "[TiOCl₃(OH)]²⁻ + H₂O + H⁺ + e⁻ ⇌ [TiCl₃(OH)₂(H₂O)]²⁻.", "ωB97M-V": 0.26, "PBE0-D3(BJ)": -0.03, "r²SCAN-D4": -0.44}], "agreement": {"margin": 0.05, "all methods": {"on_each_member's_sign": {"agree": 0, "disagree": 3}, "on_each_pair's_order": {"agree": 2, "disagree": 0, "too_close_to_tell": 1}}, "PBE0-D3(BJ) against ωB97M-V": {"on_each_member's_sign": {"agree": 2, "disagree": 0, "too_close_to_tell": 1}, "on_each_pair's_order": {"agree": 2, "disagree": 0, "too_close_to_tell": 1}, "mean_difference": -0.21, "mean_absolute_difference_as_percent_of_the_mean_size": 67.0, "mean_absolute_difference_in_changes_between_members_as_percent_of_their_mean_size": 177.8}, "r²SCAN-D4 against ωB97M-V": {"on_each_member's_sign": {"agree": 0, "disagree": 3}, "on_each_pair's_order": {"agree": 2, "disagree": 0, "too_close_to_tell": 1}, "mean_difference": -0.69, "mean_absolute_difference_as_percent_of_the_mean_size": 220.2, "mean_absolute_difference_in_changes_between_members_as_percent_of_their_mean_size": 33.3}}}, {"quantity": "standard potential against the hydrogen electrode, in V, with no outer waters", "methods_and_checks": ["Single points in def2-TZVPD and SMD water, with any CCSD(T) in a local approximation (DLPNO) and near its basis limit, on B3LYP-D4's structures and vibrations of the lowest forms that a learned potential proposed, at 25 °C. Each species' form was chosen by ωB97M-V, allowing for outer waters, and so needn't be its lowest without them, or in another method. Against 76 potentials that were measured, or follow from measured constants, ωB97M-V's values with no outer waters were 0.47 V off on average (83% of their mean size), with a mean error of +0.43. The other methods' average misses were: PBE0-D3(BJ) 0.36, r²SCAN-D4 0.27, LC-ωPBE-D3(BJ) 0.44, CCSD(T) 0.29 (on 12). Between like-charged cases that differ only in the ion or the ligand, the 104 changes were off by 29% of their measured mean size, and 99% of the 83 of 0.2 V or more had the right sign. Within one oxidation state, the 46 changes were off by 18% of their measured mean size, and 100% of the 35 of 0.2 V or more had the right sign. The check of ωB97M-V, whose marks were 0.3 V, 50% and 85%, was missed."], "members": [{"member": "q = 0", "note": "[TiCl₃(OH)(H₂O)₂] + H⁺ + e⁻ ⇌ [TiCl₃(H₂O)₃].", "ωB97M-V": 0.48, "PBE0-D3(BJ)": 0.26, "r²SCAN-D4": -0.28, "LC-ωPBE-D3(BJ)": 0.59}, {"member": "q = −1", "note": "[TiOCl₃(H₂O)₂]⁻ + H⁺ + e⁻ ⇌ [TiCl₃(OH)(H₂O)₂]⁻.", "ωB97M-V": 0.14, "PBE0-D3(BJ)": -0.03, "r²SCAN-D4": -0.49, "LC-ωPBE-D3(BJ)": 0.17}, {"member": "q = −2", "note": "[TiOCl₃(OH)]²⁻ + H₂O + H⁺ + e⁻ ⇌ [TiCl₃(OH)₂(H₂O)]²⁻.", "ωB97M-V": -0.18, "PBE0-D3(BJ)": -0.39, "r²SCAN-D4": -0.78, "LC-ωPBE-D3(BJ)": -0.2}], "agreement": {"margin": 0.05, "all methods": {"on_each_member's_sign": {"agree": 1, "disagree": 2}, "on_each_pair's_order": {"agree": 3, "disagree": 0}}, "PBE0-D3(BJ) against ωB97M-V": {"on_each_member's_sign": {"agree": 2, "disagree": 0, "too_close_to_tell": 1}, "on_each_pair's_order": {"agree": 3, "disagree": 0}, "mean_difference": -0.2, "mean_absolute_difference_as_percent_of_the_mean_size": 75.0, "mean_absolute_difference_in_changes_between_members_as_percent_of_their_mean_size": 7.6}, "r²SCAN-D4 against ωB97M-V": {"on_each_member's_sign": {"agree": 1, "disagree": 2}, "on_each_pair's_order": {"agree": 3, "disagree": 0}, "mean_difference": -0.663, "mean_absolute_difference_as_percent_of_the_mean_size": 248.8, "mean_absolute_difference_in_changes_between_members_as_percent_of_their_mean_size": 24.2}, "LC-ωPBE-D3(BJ) against ωB97M-V": {"on_each_member's_sign": {"agree": 3, "disagree": 0}, "on_each_pair's_order": {"agree": 3, "disagree": 0}, "mean_difference": 0.04, "mean_absolute_difference_as_percent_of_the_mean_size": 20.0, "mean_absolute_difference_in_changes_between_members_as_percent_of_their_mean_size": 19.7}}}]}